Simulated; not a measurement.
{"formula": "Sc2Mg2Hf3", "space_group": "Cmmm", "property": "relaxed structure and formation energy", "method": {"name": "r²SCAN", "program": "dft", "known_error": "On alloys and other crystals with few anions or none in our tests, it missed measured formation enthalpies by 0.05 eV per atom and volumes by 1.5% on average. Its competing phases and elements may have used any of our builds. Put on one zero, their energies agreed within 0.13 meV per atom in nine of ten, but about one magnetic run in fifty ended in another state."}, "notes": ["A learned potential took the relaxation's first steps, and DFT finished it. No distortion of lower symmetry was looked for, except any that an order of spins or orbitals brings, so the crystal may be unstable against one.", "The values with spin–orbit coupling rest on a further run, with no atom moved. All the others leave it out.", "The hull is built from a list of measured and predicted phases of these elements, in the same method. Most of those were relaxed by a learned potential and then loosely by DFT, which in a few left the potential's cell as it was.", "In our tests the cohesive energies of 22 transition metals missed by 0.4 eV per atom on average, and a compound carries its elements' errors in proportion.", "The states at the Fermi level are averaged over about 0.1 eV.", "A label such as Hf1 counts that element's sites, in the structure's order.", "The formation energy is relative to hcp Sc (ferromagnetic in r²SCAN, unlike the real metal; the moments lower that metal by about 40 meV per Sc atom), hcp Mg and hcp Hf.", "Our list of phases has no other structure of this formula, so none was compared."], "structure": {"cell": {"a": 3.12, "b": 34.171, "c": 3.094}, "sites": [["Sc", "4i", 0, 0.1359, 0], ["Mg", "4j", 0, 0.2908, 0.5], ["Hf", "2a", 0, 0, 0], ["Hf", "4j", 0, 0.4341, 0.5]], "relaxed_in": "r²SCAN", "before_relaxation": {"source": "a calculated one from the Alexandria database", "space_group": "Cmmm", "cell": {"a": 3.132, "b": 33.793, "c": 3.116}, "sites": [["Sc", "4i", 0, 0.1353, 0], ["Mg", "4j", 0, 0.2911, 0.5], ["Hf", "2a", 0, 0, 0], ["Hf", "4j", 0, 0.4331, 0.5]]}}, "values": {"formation_energy_eV_per_atom": 0.062, "energy_above_hull_meV_per_atom": 84, "cohesive_energy_eV_per_atom": 4.3, "band_gap_eV": 0.0, "states_at_fermi_level_per_eV_per_atom": 1.13, "unenhanced_sommerfeld_coefficient_mJ_per_K2_per_mol_of_atoms": 2.66, "density_g_per_cm3": 6.79, "volume_Å3_per_atom": 23.56, "magnetic_order": "none", "kind_of_order_is_decided_in_this_method": false, "formation_energy_with_spin_orbit_eV_per_atom": 0.059, "band_gap_with_spin_orbit_eV": 0.0, "states_at_fermi_level_with_spin_orbit_per_eV_per_atom": 1.1, "dimensions_of_bonding": 3, "is_polar": false, "nearest_neighbours_Å": {"Hf–Hf": 3.09, "Mg–Mg": 3.09, "Sc–Sc": 3.09}, "neighbours": {"Sc": "4 Sc (2 at 3.09 and 2 at 3.12 Å), 4 Hf at 3.25 Å and 4 Mg at 3.33 Å [cuboctahedron]", "Mg": "6 Mg (2 at 3.09, 2 at 3.12 and 2 at 3.20 Å) and 4 Sc at 3.33 Å", "Hf1": "12 Hf (2 at 3.09, 2 at 3.12 and 8 at 3.14 Å) [cuboctahedron]", "Hf2": "8 Hf (2 at 3.09, 2 at 3.12 and 4 at 3.14 Å) and 4 Sc at 3.25 Å [cuboctahedron]"}, "lowest_mixture_of_other_formulas": [{"formula": "ScMg", "space_group": "Pm-3m", "share_of_atoms": 0.486, "formation_energy_eV_per_atom": -0.039, "structure_is_from": "the Materials Project"}, {"formula": "ScHf15", "space_group": "P-6m2", "share_of_atoms": 0.457, "formation_energy_eV_per_atom": -0.004, "structure_is_by_analogy": true}, {"formula": "ScMg3", "space_group": "P6_3/mmc", "share_of_atoms": 0.057, "formation_energy_eV_per_atom": -0.033, "structure_is_from": "the Materials Project"}], "energy_above_that_mixture_meV_per_atom": 84}, "notes_on_the_results": {"notes": ["No state is clearly lower than this one, of those found from seven collinear starts. With the full k-points, and relaxed only where that promised a gain, this state lies 0.2 meV per Sc above parallel spins. That is so slight that the simpler state is shown by convention."]}, "run_times": {"relaxation_and_ground_state": ["The learned potential PET-MAD, first guess at the structure, which DFT may not use (7 atoms): 8 s on 4 vCPUs (AMD EPYC).", "r²SCAN single point, 15 runs: from 10 s (7 atoms, 324 k-points, light settings) to 3.4 min (14 atoms, 90 k-points, spin-polarised, light settings) on 4 vCPUs, summing to 8.2 min.", "r²SCAN single point, 7 runs (spin-polarised): from 15 s (14 atoms, 120 k-points, light settings) to 38 s (14 atoms, 162 k-points, light settings) on 16 vCPUs (Intel Xeon), summing to 3.5 min.", "r²SCAN relaxation, 2 runs (7 atoms, 240 k-points, spin-polarised, 9 steps): 47 s each on 16 vCPUs (Intel Xeon).", "r²SCAN single point with band energies (7 atoms, 308 k-points, bands at 263 k-points): 16 s on 16 vCPUs (Intel Xeon).", "r²SCAN single point with density of states (7 atoms, 108 k-points, 864-point k-mesh for the density of states): 34 s on 4 vCPUs (Intel Xeon).", "r²SCAN+SOC single point with density of states (7 atoms, 108 k-points, 864-point k-mesh for the density of states): 36 s on 16 vCPUs (Intel Xeon).", "Together these used 2.2 vCPU-hours."]}}